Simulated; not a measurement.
{"formula": "CsZnInAs2", "space_group": "C2/m", "property": "spin–orbit splittings at the band edges", "method": {"name": "r²SCAN with spin–orbit coupling", "program": "dft", "known_error": "In our tests on 11 semiconductors with no atom heavier than tellurium, r²SCAN's split-off energies were typically 5% under the measured ones (in Carrier and Wei, arXiv:cond-mat/0403409), while its gaps are usually too narrow, and its spin splittings have had only one test against measurement (Sakano et al., arXiv:1205.3005)."}, "notes": ["The bands, and so the gap, were made self-consistent with spin–orbit coupling, with no atom moved.", "The crystal has an inversion, which with time reversal keeps every level twofold, so no band's spins are split.", "Coordinates of k are in the reciprocal axes of the conventional cell."], "caution": "The crystal's structure or ground state is in some doubt; see the notes after the results.", "structure": {"cell": {"a": 13.815, "b": 4.29, "c": 10.262, "beta": 98.56}, "sites": [["Cs", "4i", 0.1554, 0, 0.1619], ["Zn", "4i", 0.1759, 0, 0.5724], ["In", "4i", 0.4544, 0, 0.3221], ["As", "4i", 0.1244, 0, 0.8006], ["As", "4i", 0.3631, 0, 0.5554]], "relaxed_in": "r²SCAN+rVV10", "starting_structure": "a calculated one from the Alexandria database"}, "values": {"r²SCAN_gap_without_the_coupling_eV": 0.82, "r²SCAN_gap_with_the_coupling_eV": 0.79, "valence_top_at": "zone-boundary point k = (0, 0, 0.5)", "conduction_bottom_at": "near k = (0.75, 0, 0.27)", "valence_spin_splitting_meV": 0, "valence_spin_splitting_coefficient_α_eV_Å": 0, "conduction_spin_splitting_meV": 0, "conduction_spin_splitting_coefficient_α_eV_Å": 0}, "ground_state": {"method": "r²SCAN+rVV10", "program": "dft", "energy_above_hull_meV_per_atom": 3, "magnetic_order": "none"}, "notes_on_the_results": {"notes": ["Without the coupling, neither edge is a threefold level that lies clear of the other bands, so no split-off energy is given.", "The remaining notes are on the crystal's structure and ground state.", "At its size, the gap in r²SCAN+rVV10 is typically 20 to 40% too narrow, by our tests, and can be under half the real one."]}, "run_times": {"this_property": ["r²SCAN single point, 2 runs (10 atoms): 20 s (36 k-points) and 27 s (144 k-points) on 4 vCPUs (Intel Xeon).", "r²SCAN single point with band energies (10 atoms, 96 k-points, bands at 141 k-points): 20 s on 16 vCPUs (Intel Xeon).", "r²SCAN single point with band energies (10 atoms, 96 k-points, bands at 21 k-points): 40 s on 4 vCPUs (Intel Xeon).", "r²SCAN+SOC single point with band energies (10 atoms, 60 k-points, with a search for the band edges over many further k-points): 24 s on 16 vCPUs (Intel Xeon).", "Together these used 18 vCPU-minutes."]}}